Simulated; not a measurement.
{"formula": "Ca5Pd6In", "space_group": "Immm", "property": "electric field gradients and quadrupole couplings", "method": {"name": "r²SCAN", "program": "our DFT code", "known_error": "In our tests on 74 crystals, 83 quadrupole couplings of various elements lay typically 10% from the measured ones, and within 25% four times in five, though small ones can be far off."}, "notes": ["The gradients are for atoms at rest. Vzz is the tensor's principal value of largest size. A coupling is the size of eQVzz/h, for the isotope's tabulated quadrupole moment Q (Stone, IAEA, INDC(NDS)-0833, 2021). A site's number counts its element's sites in the structure's order.", "Spin–orbit coupling is left out, which can move the gradients at and beside In. In our tests it moved some heavy elements' by next to nothing, and Bi's in Bi₂Se₃ by over half."], "caution": "Some of these results are doubtful; see the notes after them.", "structure": {"cell": {"a": 4.903, "b": 6.89, "c": 14.71}, "sites": [["Ca", "2a", 0, 0, 0], ["Ca", "4i", 0, 0, 0.3335], ["Ca", "4j", 0.5, 0, 0.1668], ["Pd", "4h", 0, 0.2297, 0.5], ["Pd", "8l", 0, 0.2634, 0.1576], ["In", "2d", 0.5, 0, 0.5]], "relaxed_in": "r²SCAN", "starting_structure": "a calculated one from the Alexandria database"}, "values": {"sites": {"Ca1": {"Vzz_1e21_V_per_m2": 0.79, "asymmetry": 0.87, "isotope": "43Ca", "quadrupole_coupling_size_MHz": 0.78, "highest_NQR_line_MHz": 0.153}, "Ca2": {"Vzz_1e21_V_per_m2": 0.73, "asymmetry": 0.04, "isotope": "43Ca", "quadrupole_coupling_size_MHz": 0.721, "highest_NQR_line_MHz": 0.155}, "Ca3": {"Vzz_1e21_V_per_m2": -0.26, "asymmetry": 0.64, "isotope": "43Ca", "quadrupole_coupling_size_MHz": 0.256, "highest_NQR_line_MHz": 0.052}, "Pd1": {"Vzz_1e21_V_per_m2": 5.36, "asymmetry": 0.69, "isotope": "105Pd", "quadrupole_coupling_size_MHz": 85.6, "highest_NQR_line_MHz": 23.8}, "Pd2": {"Vzz_1e21_V_per_m2": -5.4, "asymmetry": 0.01, "isotope": "105Pd", "quadrupole_coupling_size_MHz": 86.2, "highest_NQR_line_MHz": 25.9}, "In": {"Vzz_1e21_V_per_m2": -2.83, "asymmetry": 0.29, "Vzz_axis": "along c", "isotope": "115In", "quadrupole_coupling_size_MHz": 52.8, "highest_NQR_line_MHz": 8.75}}}, "ground_state": {"method": "r²SCAN", "program": "our DFT code", "energy_above_hull_meV_per_atom": 64, "magnetic_order": "none"}, "notes_on_the_results": {"notes": ["At In, a coarser mesh of k-points changes the gradient by 5%.", "By Löwdin's projections, In's p orbital along the axis of Vzz holds 0.80 electrons, and the two across it 0.76 each on average. These counts move charge from anions to cations, so they compare only between sites with like neighbours, and to about 0.03 electron. In our tests an imbalance of under 0.2 electron followed the gradient poorly.", "The gradient at Pd1 and Pd2 is what is left of large parts that cancel. In our repeats of gradients over 0.3 × 10²¹ V/m² that passed our other checks, our DFT code's and VASP's sizes differed by over a quarter at 3 of 36 sites of Pd and 12 of 55 of Pt.", "At Ca1, Ca2, Ca3, Pd1 and Pd2, a coarser mesh of k-points may change the gradient by up to a quarter, or by 0.04 × 10²¹ V/m² where it is small.", "Where the asymmetry is near 1, Vzz's sign and axis say little."]}, "run_times": {"this_property": ["Our DFT code, r²SCAN single point with electric field gradients, 2 runs (12 atoms): 10 s (360 k-points) and 20 s (960 k-points) on 16 vCPUs (AMD EPYC).", "Our DFT code, r²SCAN single point (12 atoms, 360 k-points): 15 s on 16 vCPUs (AMD EPYC).", "Together these used 12 vCPU-minutes."]}}